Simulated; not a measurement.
{"material": "amorphous Si₇₀B₂₄Al₆ oxynitride with 17% N", "nominal_atomic_percent": {"Al": 2.22, "B": 8.87, "N": 10.72, "O": 52.32, "Si": 25.88}, "how_its_cells_were_made": "The learned potential PET-MAD-S 1.6 cooled 6 melts of about 101 atoms (starting temperature 4200 to 4500 K) at 120 K/ps, with its pressure corrected to DFT's, to 45% of their starting temperature, and then to 300 K in a few ps. VASP, in r²SCAN+rVV10 without spin, then relaxed each glass's atoms and volume at 0 K. Springs kept the hot anions from pairing. So fast a quench leaves more disorder than a real glass has, and the composition may really crystallise or unmix.", "caution": "Some of these results are doubtful; see the notes after them.", "cell": "Number 2 of 6. One cell's values scatter about the glass's.", "atoms_in_the_cell": {"Al": 2, "B": 9, "N": 11, "O": 54, "Si": 27}, "structure": {"method": "A learned potential's quench, last relaxed in r²SCAN+rVV10 by our DFT code.", "cubic_cell_side_angstrom": 11.288, "positions_angstrom": {"Al": [[8.42, 0.46, 0.39], [7.33, 9.15, 1.65]], "B": [[3.8, 3.63, 10.31], [6.39, 6.23, 8.08], [8.14, 2.22, 5.04], [6.82, 10.47, 9.88], [9.73, 0.3, 5.42], [8.65, 6.81, 0.97], [1.94, 3.73, 4.77], [5.14, 7.71, 0.72], [7.76, 6.1, 10.24]], "N": [[2.52, 3.3, 10.93], [6.71, 5.15, 7.14], [9.78, 0.74, 1.65], [8.86, 5.9, 11.06], [9.06, 1.51, 5.87], [1.69, 5.91, 10.45], [0.95, 3.74, 5.65], [7.3, 8.52, 3.42], [7.35, 3.31, 5.6], [6.81, 6.19, 9.41], [10.65, 11.28, 6.53]], "O": [[6.04, 10.78, 4.42], [0.99, 1.44, 0.64], [2.01, 10.67, 7.43], [3.45, 0.72, 11.18], [8.53, 8.14, 0.84], [4.76, 8.61, 4.51], [0.66, 4.54, 1.42], [8.38, 6.21, 2.17], [3.14, 2.22, 2.07], [4.95, 3.03, 6.89], [0.39, 6.39, 5.62], [4.48, 9.61, 7.21], [6.81, 9.07, 6.15], [7.99, 1.94, 10.88], [0.37, 8.84, 6.45], [3.25, 2.97, 4.84], [9.51, 10.98, 4.21], [1.45, 4.48, 8.22], [5.87, 0.14, 10.26], [9.58, 7.17, 4.27], [4.17, 4.93, 10.11], [7.63, 10.95, 1.98], [7.23, 6.0, 4.52], [5.81, 8.86, 0.79], [11.07, 3.96, 10.53], [0.17, 2.37, 2.95], [1.53, 7.08, 7.96], [1.49, 10.73, 4.99], [2.34, 8.82, 3.35], [2.65, 7.72, 5.73], [3.58, 6.47, 3.63], [4.75, 4.28, 2.87], [5.67, 7.33, 7.64], [5.39, 6.7, 1.69], [0.97, 11.07, 2.52], [4.16, 7.47, 11.03], [9.3, 5.19, 5.92], [4.03, 0.59, 8.54], [8.89, 3.88, 9.24], [2.44, 2.28, 7.28], [5.1, 1.82, 3.77], [4.71, 2.63, 10.02], [9.14, 1.24, 8.67], [10.64, 4.87, 3.64], [10.65, 5.93, 8.99], [4.04, 0.66, 5.94], [3.18, 5.54, 1.19], [7.95, 10.44, 10.62], [8.03, 1.78, 3.71], [3.5, 11.09, 3.45], [6.94, 2.52, 8.37], [11.13, 2.45, 7.75], [6.61, 9.66, 8.78], [1.97, 4.21, 3.49]], "Si": [[3.7, 2.3, 6.33], [0.99, 5.88, 8.88], [4.0, 2.91, 3.23], [7.69, 5.01, 5.71], [4.26, 5.75, 2.36], [0.45, 3.98, 2.89], [8.23, 2.41, 9.37], [5.94, 8.9, 7.52], [6.51, 3.45, 7.12], [3.58, 10.91, 7.37], [8.1, 7.02, 3.57], [1.2, 4.41, 11.2], [2.54, 1.87, 0.57], [10.01, 1.39, 7.31], [6.3, 9.14, 4.61], [9.87, 4.92, 10.01], [1.23, 7.48, 6.43], [2.02, 10.4, 3.52], [0.11, 1.07, 1.95], [0.77, 10.38, 6.38], [10.35, 5.87, 4.88], [1.11, 3.28, 7.2], [3.34, 7.91, 4.29], [3.33, 6.08, 10.94], [4.56, 1.01, 10.01], [4.72, 0.35, 4.3], [8.73, 0.48, 2.98]]}}, "density": {"method": "The volume that VASP's r²SCAN+rVV10 gave after the learned potential's quench.", "known_error": "It was 4% from the measured density (root mean square) in 45 oxide glasses and dense films.", "g_per_cm3": 2.23}, "thermal_conductivity": {"method": "Calculated by the harmonic theory of Allen and Feldman, in r²SCAN+rVV10 without spin, by our plane-wave PAW DFT code. That relaxed the cell's atoms again at its volume, to 0.003 eV/Å, and found its force constants by perturbation theory, at 500 eV and Γ. They were interpolated to 4×4×4 wavevectors, with the long-ranged forces of the Born charges. A mode's diffusivity sums its couplings to the others by the heat flux, and we gave that sum's delta function a Gaussian's standard deviation of 1.6 meV, which is four spacings of the lower half of the modes. The modes have Bose–Einstein statistics, and the structure is frozen at every temperature. Anharmonicity, the long free paths of sound waves, any electrons' heat and a film's interfaces are left out.", "known_error": "It usually reads low, and it failed its check on films. For about 55 bulk oxide glasses at room temperature, it gave a median 0.8 of the measured value, and 0.65 to 1.1 for eight in ten. About a quarter of those were measured as diffusivities, which we multiplied by our own heat capacities. For 19 oxide and nitride films the median was 0.8 too, but that range was 0.5 to 1.6, and it predicted the changes between one laboratory's films no better than assuming none. In–Zn and In–Ga–Zn oxides read 0.45 to 0.75, and no oxide of Hf or Zr could be checked. Other temperatures are nearly unchecked, and the cold values can be much lower still, as Si₃N₄'s was at 100 K.", "at_300_k_w_per_m_k": 0.828, "along_x_y_and_z_at_300_k_w_per_m_k": [0.758, 0.847, 0.879], "by_temperature_w_per_m_k": {"100 K": 0.391, "150 K": 0.554, "200 K": 0.672, "250 K": 0.76, "300 K": 0.828, "400 K": 0.923, "500 K": 0.985, "600 K": 1.03}}, "dielectric_response": {"method": "Perturbation theory in r²SCAN+rVV10 by our DFT code, on a shifted 2×2×2 mesh, with the ions' part from the harmonic modes at Γ. One soft mode can dominate that part in a cell.", "known_error": "These weren't themselves checked against measurements. In 356 oxide cells both constants were a median 2% above those of a method in VASP, whose static constant erred by about 25% against measured oxides. That one was 1.6 to 1.8 times too high for five of nine films with much La or Zr, and only 0.4 to 0.6 of the four highest measured constants, those of Nb₂O₅, SrTa₂O₆, LaLuO₃ and a bismuth borate.", "electronic_dielectric_constant": 2.35, "static_dielectric_constant": 4.29, "mean_born_charges_e": {"Al": 2.76, "B": 2.0, "N": -1.89, "O": -1.65, "Si": 3.2}}, "notes_on_the_results": {"caution": ["In this cell, as last relaxed in r²SCAN+rVV10 by our DFT code, boron has only two neighbours within 2 Å at 1 of 9 sites. The learned potential's fast quench often leaves such atoms, which a real glass needn't have. In r²SCAN+rVV10, cells with them typically have a harmonic mode at 1,800 to 2,100 cm⁻¹, which cells without them lack."]}, "run_times": ["r²SCAN+rVV10 relaxation, perturbation theory with a field and Allen–Feldman sums in our DFT code (103 atoms): 443 s on 16 vCPUs (AMD EPYC)."]}